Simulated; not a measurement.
{"formula": "CdZn4Se5", "space_group": "R3m", "property": "barrier to an ion's migration", "of": {"ion": "Zn", "charge": 2, "mechanism": "interstitial", "path": "the easiest"}, "method": {"name": "r²SCAN in a supercell, on paths from nudged elastic bands in the learned potential PET-MAD", "program": "The DFT code, with UPET 0.3.1 and ASE 3.30 for the paths", "known_error": "For insulators' own interstitials we have compared only four barriers with measurements, and plain r²SCAN was 0.2 to 0.4 eV too low for F in three fluorites, and 0.06 for Ag in AgBr."}, "notes": ["The barrier is the least energy, above the lowest form of one isolated interstitial, at which the hops that were found join into an endless path. The energy to make the interstitial, its binding to other defects, and zero-point motion are left out.", "The supercell has 70 atoms and repeats every 10.7 Å, with the crystal's lattice held. The interstitial is made by adding Zn²⁺, against a uniform background charge, so no polaron goes with it.", "The potential's own figures, the hops' lengths and the size corrections come from structures that the learned potential PET-MAD relaxed and DFT didn't. The potential was trained on r²SCAN, and has no notion of charge.", "Each energy has its own size correction, for the strain between the defect and its periodic copies, which the potential finds in a cell of 280 atoms.", "The search follows a limited number of forms and hops, and can miss a lower path.", "Fixed settings of the search for hops, unless a run says otherwise: BFGS relaxes the defect's forms to 0.015 eV/Å or for 150 steps, whichever comes first. Each hop is first relaxed halfway along, in up to 5 of the roomiest ways past the atoms in between. Only hops that may bear on a barrier, and a few more, get a band, by one of those ways. Another way gets one only if its middle lies below that band's top, so a lower way can be missed. A band starts with 5 to 9 images between its ends, and has springs of 1 eV/Å² and the improved tangent. FIRE moves it to 0.3 eV/Å or for 25 steps, and then, with its top image climbing and looser limits for the others, to 0.04 eV/Å or for 80 steps. A band that passes a resting place is split there. A top image that hasn't settled is then moved on its own, by BFGS. A hop is given up if its ends relax to other places, if over 0.12 eV/Å is left on its top image, or if an atom jumps over 2.2 Å between images. In a larger cell BFGS relaxes each form and saddle to 0.01 eV/Å or for 110 steps, with a saddle kept from moving along its unstable mode, or along its band if none is found. It counts as lost there if its fastest atom's distance to one of its 4 nearest neighbours changes by over 0.3 Å. Any band still running 120 minutes into the search is stopped, and so is any relaxation at 180 minutes.", "Fixed settings of the denser bands in PET-MAD: up to 12 hops that still have no saddle, and may decide the easiest path or the barrier that was asked for, get such bands from two starts, and keep the lower. Those have 7 to 35 images between their ends, whatever number the run has set, and springs of 5 eV/Å². FIRE moves them whole for up to 250 steps, and only then do their top images climb, by BFGS. They are given up 220 minutes into the search, and in this potential the search's other two limits on time are 180 minutes longer than usual.", "Fixed settings of DFT's correction of a hop: it takes up to 10 quasi-Newton steps, which start from the potential's force constants and move no atom over 0.2 Å. They end once the next is predicted to change the energy by under 0.02 eV, or 0.06 after the last that is allowed, and that change is added. A saddle whose first forces reach 0.15 eV/Å (rms) is also tested by a step off it, if any step is left.", "The remaining notes are on the crystal's structure and ground state.", "The gap in r²SCAN is typically 20 to 30% too narrow, by our tests."], "caution": "The crystal's structure or ground state is in some doubt; see the notes after the results.", "structure": {"cell": {"a": 4.061, "c": 50.14}, "sites": [["Cd", "3a", 0, 0, 0], ["Zn", "3a", 0, 0, 0.1979], ["Zn", "3a", 0, 0, 0.4018], ["Zn", "3a", 0, 0, 0.5958], ["Zn", "3a", 0, 0, 0.7998], ["Se", "3a", 0, 0, 0.0526], ["Se", "3a", 0, 0, 0.2468], ["Se", "3a", 0, 0, 0.4507], ["Se", "3a", 0, 0, 0.6445], ["Se", "3a", 0, 0, 0.8487]], "relaxed_in": "r²SCAN", "starting_structure": "a calculated one from the Alexandria database"}, "values": {"barrier_eV": 0.76, "path_crosses_the_crystal": "in the ab plane", "hops_calculated_in_DFT": [{"between": "form A and form A", "length_Å": 4.06, "direction": "along a", "saddle_above_the_lowest_form_eV": 0.76}], "neighbours_of_the_moving_ion": {"at_the_limiting_saddle": "3 Se at 2.45 to 2.61 Å and 1 Cd at 2.78 Å", "nearest_other_atom_there": "Zn at 2.72 Å", "nearest_Se_there_had_they_not_moved": "2.45 to 2.71 Å"}, "size_correction_in_the_barrier_eV": 0.07, "by_the_learned_potential_alone": {"barrier_eV": 0.79, "energies_along_the_limiting_hop_without_size_correction_eV": [0.0, 0.05, 0.28, 0.58, 0.71, 0.65, 0.71, 0.64, 0.42, 0.12, 0.0], "limiting_hop_bows_by_Å": 1.3}}, "ground_state": {"method": "r²SCAN", "program": "dft", "energy_above_hull_meV_per_atom": 17, "magnetic_order": "none"}, "notes_on_the_results": {"notes": ["As the potential relaxes it, without DFT, the interstitial can rest in several forms. Form A is at (0.00, 0.00, 0.30), with 4 Se at 2.44 to 2.49 Å, 3 Cd at 3.16 Å and 3 Zn at 3.06 Å. Form B, which is 0.50 eV higher, is at (0.67, 0.33, 0.23), with 4 Se at 2.47 Å and 6 Zn at 2.99 Å. Form C, which is 0.56 eV higher, is at (0.33, 0.67, 0.17), with 4 Se at 2.48 Å and 6 Zn at 2.99 Å. Form D, which is 0.64 eV higher, is at (0.67, 0.33, 0.03), with 4 Se at 2.48 to 2.55 Å, 3 Cd at 3.05 Å and 3 Zn at 3.13 Å.", "For the interstitial, DFT's energy is that of a structure which the potential relaxed and DFT didn't, since DFT's forces on it were already small.", "In the potential, and before any correction for the cell's size, the limiting hop has a resting place on the way, 0.06 eV below the saddle.", "On the potential's interstitial and saddle, r²SCAN found forces of 0.07 eV/Å (rms). Relaxing the saddle in r²SCAN moved atoms by up to 0.07 Å. That took 1 step for the saddle.", "Of 33 candidate hops, the potential has a finished band for 21. The search dropped 6 of the 33 beforehand, for lying over about 5 eV halfway or for sliding to another resting place. With no correction for the cell's size, it has the limiting hop's top at 0.71 eV. The lowest hops that this calculation left to the potential are one from form A to form B, of 4.05 Å, with its top at 0.96 eV; one from form A to form A, in which 2 atoms move together, by 2.91 and 2.91 Å, at 1.02 eV; one from form A to form A, in which 2 atoms move together, by 4.99 and 2.91 Å, at 1.03 eV. Those with no finished band include one from form A to form B, in which 2 atoms move, by 4.99 and 2.83 Å, whose roughly relaxed middle lies at 0.89 eV.", "Joining hops into one network in all three directions takes 1.54 eV, by a calculation that rests partly on structures which only the potential relaxed. The search sought no hop to a further resting place, which the potential alone puts 0.99 eV above the lowest form in the cell of 70 atoms. That is below the potential's own top for the 1.54 eV hop, so a path by way of it might be lower.", "In the supercell the potential has 0.71 eV for the saddle that limits its own easiest path, and on the same structures, with no atom moved, a second potential, PET-OMat, has 0.44 eV.", "The remaining notes are on the crystal's structure and ground state.", "Another structure of this formula, one from the Materials Project in space group I-4m2, lies 8 meV per atom below the crystal."]}, "run_times": {"this_property": ["The learned potential PET-MAD, relaxations and nudged elastic bands for an interstitial's hops, then single points of the smaller cell in PET-OMat (71 atoms, at least 21 paths, minima and saddles relaxed again with 281 atoms): 2.0 h on 16 vCPUs (AMD EPYC).", "The learned potential PET-MAD, finite-difference Hessian to precondition DFT's steps, 2 runs (71 atoms): 65 to 70 s each on 4 vCPUs (AMD EPYC).", "r²SCAN single point, 3 runs (71 atoms, 1 k-point, charged cell): 37 to 44 s each on 4 vCPUs (AMD EPYC), summing to 2.1 min.", "Together these used 32 vCPU-hours."]}}